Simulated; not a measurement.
{"formula": "Ba3Mg7Pt4", "space_group": "C2/m", "property": "plasma frequency and Fermi velocity", "method": {"name": "r²SCAN", "program": "The DFT code and BoltzTraP2 26.3.1", "known_error": "In our tests on 28 metals, its plasma frequencies missed the measured ones by 13% in the median and were mostly too high, most of all in the magnets Fe and FeSn, at 1.7 and 2.6 times the measured."}, "notes": ["BoltzTraP2 interpolated the bands from 3562 irreducible k-points. The sums over the Fermi surface are at 300 K, without spin–orbit coupling. The plasma frequency is Drude's, unscreened. All electrons are taken to have one mean free path λ, which isn't calculated. Correlations that make electrons heavier are left out."], "structure": {"cell": {"a": 17.226, "b": 4.463, "c": 10.949, "beta": 125.82}, "sites": [["Ba", "2a", 0, 0, 0], ["Ba", "4i", 0.3026, 0, 0.2906], ["Mg", "2c", 0, 0, 0.5], ["Mg", "4i", 0.1695, 0, 0.4267], ["Mg", "4i", 0.3159, 0, 0.9916], ["Mg", "4i", 0.4901, 0, 0.7119], ["Pt", "4i", 0.1076, 0, 0.8163], ["Pt", "4i", 0.3362, 0, 0.7187]], "relaxed_in": "r²SCAN", "starting_structure": "a calculated one from the Alexandria database"}, "values": {"plasma_frequency_eV": 3.08, "rms_fermi_velocity_1e5_m_per_s": 4.7, "resistivity_times_mean_free_path_1e-16_ohm_m2": 26.1, "lowest_plasma_frequency_eV": 2.62, "highest_plasma_frequency_eV": 3.39, "resistivity_times_mean_free_path_along_best_axis_1e-16_ohm_m2": 21.7, "resistivity_times_mean_free_path_along_worst_axis_1e-16_ohm_m2": 34.5}, "ground_state": {"method": "r²SCAN", "program": "dft", "energy_above_hull_meV_per_atom": 65, "magnetic_order": "none"}, "notes_on_the_results": {"notes": ["The plasma frequency is 3.39 eV along b, 3.18 normal to the bc plane and 2.62 along c, with a root mean square of 3.08. On their own k-mesh, these sums have 0.40 states per eV and atom at the Fermi level.", "The resistivity times λ is 21.7 × 10⁻¹⁶ Ω m² along b, 25.0 normal to the bc plane and 34.5 along c, with a harmonic mean of 26.1."]}, "run_times": {"this_property": ["r²SCAN single point with band energies, 12 runs (14 atoms, 135 k-points): from 11 s (bands at 69 k-points) to 68 s (bands at 1,187 k-points) on 16 vCPUs, summing to 7.3 min.", "BoltzTraP2, band interpolation and Boltzmann transport, 4 runs (14 atoms, 8 bands): from 4 s (69 irreducible k-points) to 9 s (1,226 irreducible k-points) on 4 vCPUs (AMD EPYC), summing to 22 s.", "BoltzTraP2, band interpolation and Boltzmann transport (14 atoms, 8 bands, 3,562 irreducible k-points): 31 s on 32 vCPUs (Intel Xeon).", "Together these used 2.3 vCPU-hours."]}}